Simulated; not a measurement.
{"material": "amorphous Si₀.₇Ta₀.₃O₂.₁₅ on AlGaAs₂", "family": "amorphous insulators on silicon, germanium and other cubic channels", "design": {"channel": "AlGaAs2", "host": "Si", "guest": "Ta", "share": 0.3, "nitrogen": 0}, "what": "one periodic stack of amorphous Si₀.₇Ta₀.₃O₂.₁₅ and AlGaAs₂(001), with two interfaces", "formula": "Al24Ga24Ta14As40O111Si32", "method": "A stack is periodic, with two abrupt interfaces on AlGaAs₂(001), and has no native oxide, interlayer, hydrogen or fixed charge. Both of the channel's faces end in Al and Ga. The insulator has just enough extra anions to take the electrons of the faces' cut bonds. The channel is an unstrained, ordered cell of eight atoms, and not a random alloy. The insulator was melted and quenched between the faces by the learned potential PET-MAD, with every mass set to 25 u, under restraints that keep the channel whole, its back bonds free of anions, the anions apart and the film unpolarised. Then r²SCAN relaxed it for up to about eight steps at one k-point, with the channel's inner planes held, and lined up the two sides by the potentials at their atoms. The insulator's edges are medians over 6 cells of the glass alone, which PET-MAD quenched and r²SCAN relaxed. They are from PBE0 with 1/ε∞ of exact exchange, in one snapshot of PET-MAD's zero-point and 300 K vibrations. The channel's edges are HSE06's at r²SCAN's lattice, with the valence edge raised as spin–orbit coupling raises r²SCAN's. The code is our DFT code, but for the channel's lattice and spin–orbit shift and the glass's ε∞, which are VASP's.", "check_against_measurements": {"summary": "This method failed its check, against internal photoemission from one group on 12 channels and photoemission from seven groups on silicon. Between channels, a change in the insulator's conduction edge over the channel's valence edge was 0.68 eV off (root mean square), where 0.5 was allowed and predicting no change gives 0.70. A change of insulator was 0.69 eV off for electrons, against 0.64, and 0.87 for holes, against 0.92. Without silica, both were about twice as far off as predicting no change. Against internal photoemission, the conduction edges of insulators other than silica lay 0.5 eV too low on silicon, on average, and 0.5 eV too high on germanium. Barriers for holes were 0.7 eV too high on average, and Al₂O₃'s and HfO₂'s on silicon 0.9 to 2.3 eV too high. Nine of the alloy channels weren't compared, SiGe among them. The channel's gap, which the barrier for electrons subtracts, is unchecked, as are the density, the permittivity and the bonds.", "properties": {}}, "caveats": ["The potential feels no long-range field, and it sets where the ions near the interface end up, and so the interface's dipole. Melting eight pairs again in r²SCAN moved their mean barriers by up to 0.7 eV, and the standard errors leave that out.", "A stack has a gap if r²SCAN gives it over 0.3 eV at its one k-point. The others are averaged in, and the mean is unsound if they are the majority.", "By our own rule, a cell is partly crystallised if its cations' strongest Bragg peak is over half a perfect crystal's. Glassy ones have 0.15 to 0.4 of it, and some lie between.", "The hybrid's gaps of these glasses can miss those of real films by about 2 eV either way. Silica's is 9.9 eV against a measured 8.9 (Afanas'ev and Stesmans, 2000)."], "this_stack": {"electron_barrier_ev": 1.232, "hole_barrier_ev": 5.067, "r2scan_gap_at_one_k_point_ev": 1.254}, "mean_of_all_stacks": {"electron_barrier_ev": 0.99, "hole_barrier_ev": 5.31, "percent_with_a_gap": 90.0}, "partly_crystallised": false, "strongest_bragg_peak_of_the_cations": 0.181, "mean_atom_of_the_channel_faces": {"bonds_to_insulator_anions": 2.0, "bonds_to_insulator_cations": 0.188, "bonds_along_the_face": 0.0, "share_with_under_four_bonds": 0.125}, "largest_force_left_ev_angstrom": 0.103, "quench_ps": 13.8, "structure_from_learned_potential": {"lattice_angstrom": [[11.347, 0.0, 0.0], [0.0, 11.347, 0.0], [0.0, 0.0, 36.092]], "sites_fractional": [["Al", 0.9982, 0.0428, 0.3982], ["Ga", 0.2512, 0.2448, 0.3841], ["Al", 0.0267, 0.504, 0.4038], ["Ga", 0.2206, 0.7322, 0.3782], ["Al", 0.53, 0.0246, 0.3997], ["Ga", 0.7105, 0.2523, 0.3889], ["Al", 0.5368, 0.5374, 0.4015], ["Ga", 0.7614, 0.7245, 0.3931], ["As", 0.1209, 0.3804, 0.3537], ["As", 0.3862, 0.1145, 0.3528], ["As", 0.1108, 0.8951, 0.355], ["As", 0.3782, 0.6157, 0.3532], ["As", 0.6095, 0.3931, 0.3505], ["As", 0.8682, 0.1395, 0.3543], ["As", 0.6263, 0.8674, 0.3595], ["As", 0.8964, 0.6181, 0.3531], ["Al", 0.9986, 0.2521, 0.3144], ["Ga", 0.2516, 0.0009, 0.3142], ["Al", 0.9999, 0.7542, 0.3142], ["Ga", 0.2493, 0.4987, 0.3135], ["Al", 0.4998, 0.2514, 0.3139], ["Ga", 0.7483, 0.9967, 0.3176], ["Al", 0.5016, 0.7517, 0.316], ["Ga", 0.7557, 0.5039, 0.3149], ["As", 0.1246, 0.125, 0.2751], ["As", 0.3754, 0.375, 0.2751], ["As", 0.1246, 0.625, 0.2751], ["As", 0.3754, 0.875, 0.2751], ["As", 0.6246, 0.125, 0.2751], ["As", 0.8754, 0.375, 0.2751], ["As", 0.6246, 0.625, 0.2751], ["As", 0.8754, 0.875, 0.2751], ["Al", 0.0, 0.0, 0.2358], ["Ga", 0.25, 0.25, 0.2358], ["Al", 0.0, 0.5, 0.2358], ["Ga", 0.25, 0.75, 0.2358], ["Al", 0.5, 0.0, 0.2358], ["Ga", 0.75, 0.25, 0.2358], ["Al", 0.5, 0.5, 0.2358], ["Ga", 0.75, 0.75, 0.2358], ["As", 0.1246, 0.375, 0.1965], ["As", 0.3754, 0.125, 0.1965], ["As", 0.1246, 0.875, 0.1965], ["As", 0.3754, 0.625, 0.1965], ["As", 0.6246, 0.375, 0.1965], ["As", 0.8754, 0.125, 0.1965], ["As", 0.6246, 0.875, 0.1965], ["As", 0.8754, 0.625, 0.1965], ["Al", 0.0, 0.25, 0.1572], ["Ga", 0.25, 0.0, 0.1572], ["Al", 0.0, 0.75, 0.1572], ["Ga", 0.25, 0.5, 0.1572], ["Al", 0.5, 0.25, 0.1572], ["Ga", 0.75, 0.0, 0.1572], ["Al", 0.5, 0.75, 0.1572], ["Ga", 0.75, 0.5, 0.1572], ["As", 0.1246, 0.125, 0.1179], ["As", 0.3754, 0.375, 0.1179], ["As", 0.1246, 0.625, 0.1179], ["As", 0.3754, 0.875, 0.1179], ["As", 0.6246, 0.125, 0.1179], ["As", 0.8754, 0.375, 0.1179], ["As", 0.6246, 0.625, 0.1179], ["As", 0.8754, 0.875, 0.1179], ["Al", 0.0072, 0.9903, 0.0785], ["Ga", 0.2496, 0.2493, 0.0782], ["Al", 0.001, 0.4977, 0.0786], ["Ga", 0.2496, 0.7519, 0.0775], ["Al", 0.5041, 0.9986, 0.0766], ["Ga", 0.7535, 0.2462, 0.0795], ["Al", 0.4971, 0.5027, 0.0803], ["Ga", 0.7489, 0.7567, 0.0785], ["As", 0.1191, 0.3698, 0.0388], ["As", 0.3781, 0.1285, 0.0366], ["As", 0.1164, 0.8578, 0.0357], ["As", 0.383, 0.6317, 0.0403], ["As", 0.6173, 0.3689, 0.0426], ["As", 0.8843, 0.1227, 0.044], ["As", 0.6335, 0.8812, 0.0371], ["As", 0.8797, 0.6289, 0.04], ["Al", 0.0117, 0.2231, 0.0004], ["Ga", 0.2299, 0.0099, 0.0048], ["Al", 0.9472, 0.7573, 0.989], ["Ga", 0.254, 0.4991, 0.007], ["Al", 0.4669, 0.2916, 0.9995], ["Ga", 0.7836, 0.9956, 0.9998], ["Al", 0.5283, 0.734, 0.9986], ["Ga", 0.7122, 0.5332, 0.0142], ["O", 0.1247, 0.8241, 0.8379], ["Si", 0.8558, 0.7017, 0.6857], ["Si", 0.4103, 0.6843, 0.4564], ["O", 0.4967, 0.585, 0.5637], ["O", 0.3135, 0.767, 0.9097], ["O", 0.3824, 0.4298, 0.7159], ["O", 0.6928, 0.5711, 0.4107], ["Si", 0.1688, 0.8688, 0.7981], ["O", 0.2348, 0.5708, 0.6257], ["Si", 0.6068, 0.3298, 0.6293], ["O", 0.4013, 0.0399, 0.8993], ["O", 0.8012, 0.5672, 0.8941], ["O", 0.8672, 0.8934, 0.57], ["Si", 0.4815, 0.4925, 0.69], ["Si", 0.7931, 0.0199, 0.8374], ["O", 0.9334, 0.0505, 0.8437], ["Si", 0.9608, 0.9207, 0.5374], ["O", 0.2648, 0.4541, 0.9088], ["O", 0.2375, 0.7397, 0.6777], ["Si", 0.5923, 0.0568, 0.6479], ["O", 0.3638, 0.9379, 0.5073], ["O", 0.5181, 0.2171, 0.739], ["Ta", 0.3633, 0.2678, 0.7292], ["Si", 0.77, 0.4838, 0.4385], ["O", 0.7219, 0.0102, 0.6362], ["Ta", 0.1113, 0.0415, 0.9293], ["O", 0.9786, 0.0049, 0.6334], ["O", 0.9187, 0.3181, 0.6894], ["Si", 0.177, 0.5716, 0.45], ["O", 0.5379, 0.8501, 0.896], ["Si", 0.9741, 0.169, 0.8204], ["O", 0.6751, 0.6666, 0.7742], ["O", 0.1768, 0.5923, 0.9714], ["O", 0.7283, 0.7212, 0.7047], ["O", 0.7418, 0.7698, 0.9181], ["O", 0.9044, 0.5051, 0.4326], ["O", 0.0391, 0.421, 0.6255], ["Ta", 0.2484, 0.6076, 0.9256], ["O", 0.911, 0.2793, 0.8408], ["O", 0.137, 0.3005, 0.5696], ["O", 0.2732, 0.2166, 0.7708], ["Si", 0.3154, 0.6677, 0.6474], ["O", 0.8991, 0.9648, 0.7313], ["Si", 0.4676, 0.4438, 0.5628], ["O", 0.2701, 0.9514, 0.6494], ["O", 0.1165, 0.6464, 0.4851], ["O", 0.1074, 0.9186, 0.7019], ["O", 0.5424, 0.0371, 0.5401], ["O", 0.2858, 0.8012, 0.7836], ["O", 0.1455, 0.1995, 0.4877], ["O", 0.8946, 0.8948, 0.9829], ["O", 0.9572, 0.0964, 0.9233], ["Si", 0.6698, 0.8239, 0.884], ["Ta", 0.8928, 0.4135, 0.6535], ["Si", 0.3709, 0.9127, 0.6203], ["O", 0.8131, 0.7748, 0.4382], ["O", 0.464, 0.8401, 0.9699], ["O", 0.6275, 0.1331, 0.4071], ["O", 0.9242, 0.98, 0.4338], ["Si", 0.7841, 0.26, 0.8605], ["O", 0.4995, 0.4307, 0.4366], ["O", 0.3938, 0.2749, 0.8988], ["Ta", 0.585, 0.38, 0.4764], ["O", 0.259, 0.9691, 0.954], ["Si", 0.1959, 0.1511, 0.4488], ["O", 0.7226, 0.1128, 0.7435], ["O", 0.3455, 0.9625, 0.5786], ["O", 0.7236, 0.1454, 0.8414], ["Si", 0.3507, 0.9383, 0.4626], ["O", 0.4239, 0.5991, 0.6667], ["O", 0.9314, 0.7549, 0.8777], ["O", 0.3132, 0.1974, 0.6899], ["O", 0.0998, 0.5574, 0.5606], ["O", 0.3331, 0.9072, 0.7187], ["Si", 0.2351, 0.8815, 0.687], ["O", 0.674, 0.7176, 0.8509], ["O", 0.4962, 0.6726, 0.4224], ["Ta", 0.1709, 0.4482, 0.5938], ["O", 0.5574, 0.4768, 0.9019], ["Si", 0.5861, 0.0926, 0.734], ["O", 0.3067, 0.6982, 0.5407], ["O", 0.4069, 0.5776, 0.944], ["O", 0.4985, 0.9652, 0.6306], ["O", 0.5342, 0.3115, 0.9569], ["O", 0.9263, 0.1456, 0.7784], ["O", 0.4931, 0.4061, 0.5197], ["O", 0.3152, 0.577, 0.4583], ["Ta", 0.1475, 0.6885, 0.5331], ["O", 0.1975, 0.1412, 0.8992], ["O", 0.7377, 0.9342, 0.8672], ["O", 0.503, 0.8169, 0.5529], ["O", 0.7271, 0.3466, 0.4327], ["O", 0.1288, 0.6609, 0.8913], ["O", 0.7898, 0.2469, 0.9047], ["O", 0.7515, 0.094, 0.9601], ["O", 0.8728, 0.5639, 0.6752], ["Ta", 0.0576, 0.212, 0.5318], ["Ta", 0.6608, 0.0754, 0.5043], ["O", 0.9378, 0.2985, 0.521], ["Ta", 0.6629, 0.521, 0.8678], ["O", 0.0931, 0.8956, 0.9053], ["O", 0.5119, 0.7519, 0.7304], ["O", 0.465, 0.9823, 0.4412], ["Si", 0.3365, 0.1561, 0.884], ["O", 0.5601, 0.5598, 0.8267], ["O", 0.3248, 0.8004, 0.4518], ["O", 0.4823, 0.6809, 0.4952], ["O", 0.2121, 0.0054, 0.7981], ["O", 0.9137, 0.8762, 0.498], ["Ta", 0.8559, 0.9238, 0.6218], ["O", 0.1102, 0.1139, 0.9806], ["O", 0.6273, 0.6271, 0.9858], ["O", 0.5865, 0.541, 0.7164], ["O", 0.122, 0.4479, 0.4409], ["O", 0.5567, 0.3745, 0.5896], ["Si", 0.8432, 0.8958, 0.4587], ["O", 0.7088, 0.3763, 0.8494], ["O", 0.2339, 0.0136, 0.4541], ["O", 0.0183, 0.0499, 0.5404], ["O", 0.3692, 0.7678, 0.6195], ["O", 0.6044, 0.2176, 0.4834], ["O", 0.7191, 0.9611, 0.471], ["Si", 0.0718, 0.7828, 0.8773], ["O", 0.1303, 0.6414, 0.412], ["Si", 0.4381, 0.9429, 0.5451], ["O", 0.86, 0.7777, 0.6477], ["O", 0.5806, 0.1904, 0.6328], ["O", 0.0722, 0.8264, 0.5458], ["O", 0.5754, 0.0489, 0.692], ["O", 0.537, 0.396, 0.6623], ["Ta", 0.4016, 0.8904, 0.9254], ["O", 0.1034, 0.1453, 0.4135], ["Si", 0.2337, 0.1429, 0.8071], ["O", 0.9563, 0.746, 0.7139], ["Si", 0.629, 0.6679, 0.7314], ["Si", 0.0061, 0.8703, 0.7293], ["O", 0.7467, 0.3628, 0.6318], ["O", 0.5175, 0.9983, 0.7609], ["O", 0.7807, 0.108, 0.5318], ["Si", 0.8596, 0.6894, 0.9113], ["O", 0.5069, 0.7924, 0.8041], ["O", 0.3312, 0.4264, 0.5752], ["O", 0.2972, 0.2356, 0.4329], ["Ta", 0.4251, 0.4091, 0.9308], ["Si", 0.4538, 0.6929, 0.5387], ["O", 0.3482, 0.3836, 0.9825], ["O", 0.9341, 0.6754, 0.9485], ["Si", 0.8461, 0.1774, 0.9401], ["O", 0.707, 0.4943, 0.4802], ["O", 0.3312, 0.1559, 0.8392], ["O", 0.7832, 0.9689, 0.7957], ["O", 0.1112, 0.1967, 0.8218], ["Ta", 0.4268, 0.8578, 0.7597], ["Si", 0.8353, 0.0486, 0.7613], ["O", 0.914, 0.2698, 0.9668], ["O", 0.0589, 0.8512, 0.7703], ["Si", 0.5985, 0.6898, 0.8116]]}, "structure_after_r2scan": {"lattice_angstrom": [[11.347, 0.0, 0.0], [0.0, 11.347, 0.0], [0.0, 0.0, 36.092]], "sites_fractional": [["Al", 0.9939, 0.0312, 0.3978], ["Ga", 0.249, 0.2421, 0.3843], ["Al", 0.0225, 0.5006, 0.4017], ["Ga", 0.2241, 0.7302, 0.38], ["Al", 0.5267, 0.0218, 0.3999], ["Ga", 0.7117, 0.2445, 0.3895], ["Al", 0.5375, 0.5237, 0.401], ["Ga", 0.7559, 0.7208, 0.3925], ["As", 0.1196, 0.3761, 0.3533], ["As", 0.3839, 0.1129, 0.3532], ["As", 0.1118, 0.8892, 0.3556], ["As", 0.3776, 0.6121, 0.3536], ["As", 0.6116, 0.386, 0.3508], ["As", 0.8661, 0.1336, 0.3548], ["As", 0.6238, 0.865, 0.3596], ["As", 0.8937, 0.6166, 0.3531], ["Al", 0.9959, 0.2481, 0.3143], ["Ga", 0.2499, 0.9989, 0.3142], ["Al", 0.9994, 0.7519, 0.314], ["Ga", 0.2478, 0.4972, 0.3134], ["Al", 0.4976, 0.2489, 0.3138], ["Ga", 0.746, 0.9942, 0.3171], ["Al", 0.4993, 0.7496, 0.3158], ["Ga", 0.7538, 0.5016, 0.3146], ["As", 0.1246, 0.125, 0.2751], ["As", 0.3754, 0.375, 0.2751], ["As", 0.1246, 0.625, 0.2751], ["As", 0.3754, 0.875, 0.2751], ["As", 0.6246, 0.125, 0.2751], ["As", 0.8754, 0.375, 0.2751], ["As", 0.6246, 0.625, 0.2751], ["As", 0.8754, 0.875, 0.2751], ["Al", 0.0, 0.0, 0.2358], ["Ga", 0.25, 0.25, 0.2358], ["Al", 0.0, 0.5, 0.2358], ["Ga", 0.25, 0.75, 0.2358], ["Al", 0.5, 0.0, 0.2358], ["Ga", 0.75, 0.25, 0.2358], ["Al", 0.5, 0.5, 0.2358], ["Ga", 0.75, 0.75, 0.2358], ["As", 0.1246, 0.375, 0.1965], ["As", 0.3754, 0.125, 0.1965], ["As", 0.1246, 0.875, 0.1965], ["As", 0.3754, 0.625, 0.1965], ["As", 0.6246, 0.375, 0.1965], ["As", 0.8754, 0.125, 0.1965], ["As", 0.6246, 0.875, 0.1965], ["As", 0.8754, 0.625, 0.1965], ["Al", 0.0, 0.25, 0.1572], ["Ga", 0.25, 0.0, 0.1572], ["Al", 0.0, 0.75, 0.1572], ["Ga", 0.25, 0.5, 0.1572], ["Al", 0.5, 0.25, 0.1572], ["Ga", 0.75, 0.0, 0.1572], ["Al", 0.5, 0.75, 0.1572], ["Ga", 0.75, 0.5, 0.1572], ["As", 0.1246, 0.125, 0.1179], ["As", 0.3754, 0.375, 0.1179], ["As", 0.1246, 0.625, 0.1179], ["As", 0.3754, 0.875, 0.1179], ["As", 0.6246, 0.125, 0.1179], ["As", 0.8754, 0.375, 0.1179], ["As", 0.6246, 0.625, 0.1179], ["As", 0.8754, 0.875, 0.1179], ["Al", 0.0048, 0.992, 0.0783], ["Ga", 0.2488, 0.2499, 0.0784], ["Al", 0.0002, 0.4986, 0.0782], ["Ga", 0.249, 0.7519, 0.078], ["Al", 0.5037, 0.9991, 0.0767], ["Ga", 0.7524, 0.2475, 0.0795], ["Al", 0.4988, 0.5013, 0.0797], ["Ga", 0.7498, 0.7559, 0.0786], ["As", 0.1187, 0.3698, 0.0381], ["As", 0.3754, 0.1283, 0.0363], ["As", 0.1139, 0.8566, 0.0356], ["As", 0.3843, 0.6337, 0.0406], ["As", 0.6181, 0.3681, 0.0403], ["As", 0.8831, 0.1255, 0.0431], ["As", 0.6381, 0.8846, 0.0369], ["As", 0.8797, 0.6304, 0.039], ["Al", 0.0106, 0.2246, 0.9991], ["Ga", 0.2251, 0.0106, 0.0052], ["Al", 0.9493, 0.7616, 0.9888], ["Ga", 0.2561, 0.5003, 0.0079], ["Al", 0.4645, 0.2893, 0.9992], ["Ga", 0.7872, 0.998, 0.998], ["Al", 0.5306, 0.7379, 0.0003], ["Ga", 0.712, 0.535, 0.013], ["O", 0.1239, 0.8158, 0.8372], ["Si", 0.8476, 0.6918, 0.6869], ["Si", 0.4072, 0.6699, 0.4551], ["O", 0.4895, 0.573, 0.5639], ["O", 0.3009, 0.7624, 0.9123], ["O", 0.3685, 0.4131, 0.7134], ["O", 0.6931, 0.5631, 0.4091], ["Si", 0.1688, 0.8427, 0.7962], ["O", 0.2307, 0.5554, 0.6233], ["Si", 0.6049, 0.3214, 0.6307], ["O", 0.4019, 0.0325, 0.9003], ["O", 0.7895, 0.5691, 0.8964], ["O", 0.8651, 0.8661, 0.5714], ["Si", 0.4707, 0.4826, 0.6905], ["Si", 0.7729, 0.0149, 0.8364], ["O", 0.9155, 0.0273, 0.8427], ["Si", 0.9553, 0.897, 0.538], ["O", 0.2471, 0.4338, 0.9144], ["O", 0.2223, 0.7227, 0.6755], ["Si", 0.5765, 0.045, 0.6463], ["O", 0.3499, 0.9165, 0.5049], ["O", 0.5081, 0.2038, 0.7338], ["Ta", 0.3516, 0.2501, 0.7263], ["Si", 0.7715, 0.482, 0.4378], ["O", 0.699, 0.9903, 0.6316], ["Ta", 0.1061, 0.0337, 0.9292], ["O", 0.9552, 0.0154, 0.6309], ["O", 0.917, 0.32, 0.6933], ["Si", 0.175, 0.557, 0.4479], ["O", 0.5237, 0.8315, 0.8966], ["Si", 0.9695, 0.1373, 0.8185], ["O", 0.6613, 0.6642, 0.7749], ["O", 0.1829, 0.597, 0.9719], ["O", 0.7169, 0.7025, 0.7044], ["O", 0.74, 0.7782, 0.9169], ["O", 0.9056, 0.5085, 0.433], ["O", 0.039, 0.4014, 0.6265], ["Ta", 0.2423, 0.5954, 0.9247], ["O", 0.9255, 0.2569, 0.8389], ["O", 0.1262, 0.2844, 0.5672], ["O", 0.2714, 0.1892, 0.7689], ["Si", 0.306, 0.6538, 0.6459], ["O", 0.8818, 0.9448, 0.7312], ["Si", 0.4661, 0.4303, 0.5625], ["O", 0.2488, 0.9349, 0.6473], ["O", 0.1139, 0.6266, 0.4842], ["O", 0.0877, 0.8983, 0.6994], ["O", 0.5208, 0.0276, 0.5381], ["O", 0.2684, 0.7578, 0.7788], ["O", 0.1401, 0.1759, 0.4875], ["O", 0.9023, 0.9012, 0.9807], ["O", 0.9565, 0.0959, 0.9211], ["Si", 0.6562, 0.8202, 0.8838], ["Ta", 0.8927, 0.403, 0.6544], ["Si", 0.352, 0.9017, 0.6183], ["O", 0.8007, 0.7702, 0.4384], ["O", 0.4599, 0.8392, 0.9713], ["O", 0.6229, 0.1309, 0.409], ["O", 0.9212, 0.9714, 0.4348], ["Si", 0.7945, 0.2583, 0.8577], ["O", 0.5044, 0.4156, 0.437], ["O", 0.3846, 0.2682, 0.8929], ["Ta", 0.5948, 0.3714, 0.4764], ["O", 0.2524, 0.9647, 0.9545], ["Si", 0.1903, 0.1372, 0.4471], ["O", 0.7086, 0.0969, 0.7412], ["O", 0.3258, 0.9452, 0.5761], ["O", 0.7221, 0.1495, 0.8386], ["Si", 0.3447, 0.9235, 0.46], ["O", 0.414, 0.5881, 0.6665], ["O", 0.928, 0.7473, 0.8763], ["O", 0.3037, 0.1755, 0.6875], ["O", 0.0928, 0.5322, 0.5594], ["O", 0.3135, 0.8907, 0.7173], ["Si", 0.2176, 0.8638, 0.6852], ["O", 0.665, 0.7163, 0.8504], ["O", 0.4988, 0.6574, 0.423], ["Ta", 0.1673, 0.4268, 0.5926], ["O", 0.5607, 0.445, 0.8992], ["Si", 0.5718, 0.0757, 0.7318], ["O", 0.2981, 0.679, 0.5406], ["O", 0.408, 0.5666, 0.9334], ["O", 0.4734, 0.9671, 0.6282], ["O", 0.5172, 0.2882, 0.9543], ["O", 0.9139, 0.1245, 0.777], ["O", 0.4992, 0.3944, 0.5201], ["O", 0.3129, 0.5618, 0.4568], ["Ta", 0.14, 0.6647, 0.5324], ["O", 0.1946, 0.1278, 0.8977], ["O", 0.7052, 0.9392, 0.8662], ["O", 0.491, 0.8051, 0.5525], ["O", 0.733, 0.3426, 0.4332], ["O", 0.1258, 0.6498, 0.889], ["O", 0.7946, 0.2479, 0.9019], ["O", 0.7523, 0.0961, 0.9581], ["O", 0.8695, 0.5595, 0.6714], ["Ta", 0.0487, 0.1871, 0.5305], ["Ta", 0.6584, 0.0644, 0.5092], ["O", 0.9235, 0.2627, 0.518], ["Ta", 0.6613, 0.5117, 0.8676], ["O", 0.0881, 0.8868, 0.9048], ["O", 0.502, 0.752, 0.7302], ["O", 0.4611, 0.9718, 0.4408], ["Si", 0.3327, 0.1422, 0.8827], ["O", 0.5526, 0.553, 0.828], ["O", 0.3219, 0.7855, 0.4478], ["O", 0.4739, 0.6694, 0.495], ["O", 0.2519, 0.9656, 0.7932], ["O", 0.9077, 0.8592, 0.4982], ["Ta", 0.8438, 0.9172, 0.6212], ["O", 0.1074, 0.1128, 0.9797], ["O", 0.6247, 0.6295, 0.9852], ["O", 0.5656, 0.5345, 0.7198], ["O", 0.1183, 0.435, 0.438], ["O", 0.5543, 0.366, 0.5911], ["Si", 0.8377, 0.8884, 0.4592], ["O", 0.7331, 0.3822, 0.8456], ["O", 0.2288, 0.9987, 0.4506], ["O", 0.0138, 0.0257, 0.5412], ["O", 0.3609, 0.7571, 0.6193], ["O", 0.6286, 0.2129, 0.4884], ["O", 0.719, 0.959, 0.4738], ["Si", 0.0689, 0.7741, 0.8769], ["O", 0.1296, 0.633, 0.4112], ["Si", 0.4217, 0.9282, 0.543], ["O", 0.858, 0.7831, 0.6526], ["O", 0.5745, 0.183, 0.6353], ["O", 0.0648, 0.8009, 0.546], ["O", 0.5653, 0.0253, 0.6903], ["O", 0.538, 0.3918, 0.6634], ["Ta", 0.393, 0.8831, 0.9272], ["O", 0.097, 0.1365, 0.4127], ["Si", 0.2417, 0.1071, 0.8041], ["O", 0.9439, 0.7262, 0.7183], ["Si", 0.6143, 0.6621, 0.7323], ["Si", 0.9931, 0.8555, 0.7298], ["O", 0.746, 0.3495, 0.6331], ["O", 0.4987, 0.9887, 0.7594], ["O", 0.7668, 0.0769, 0.5428], ["Si", 0.8532, 0.6914, 0.9112], ["O", 0.4867, 0.7815, 0.8042], ["O", 0.3287, 0.4062, 0.5738], ["O", 0.2917, 0.225, 0.4334], ["Ta", 0.4164, 0.3933, 0.9283], ["Si", 0.4449, 0.6794, 0.5384], ["O", 0.3529, 0.3895, 0.9825], ["O", 0.9301, 0.6794, 0.9481], ["Si", 0.8475, 0.1785, 0.9381], ["O", 0.7083, 0.4932, 0.4797], ["O", 0.3301, 0.1313, 0.8377], ["O", 0.7598, 0.9593, 0.7951], ["O", 0.1092, 0.1321, 0.817], ["Ta", 0.4052, 0.8468, 0.7599], ["Si", 0.8182, 0.0317, 0.7604], ["O", 0.9149, 0.2711, 0.9648], ["O", 0.0532, 0.8532, 0.7704], ["Si", 0.5847, 0.6843, 0.8127]]}, "definitions": "The barrier for holes is the channel's valence edge less the insulator's, and that for electrons is the insulator's conduction edge less the channel's. By our own rule, the glass's valence edge passes over one filled level for every 20 anions, which in oxides usually puts it 0.2 to 0.7 eV under the highest, and with nitrogen can put it further. Its conduction edge passes over up to as many empty levels that are spread over fewer than ten atoms.", "run_times": ["r²SCAN and HSE06 on the channel's crystal in our DFT code (8 atoms): 41 s on 16 vCPUs (AMD EPYC).", "melt, quench and vibrations of the glass with PET-MAD, 6 runs (107 atoms): 2,480 to 3,565 s each on 4 vCPUs (AMD EPYC).", "r²SCAN relaxation of the glass in our DFT code, 6 runs (107 atoms): 156 to 542 s each on 16 vCPUs (Intel Xeon).", "levels of the glass in our DFT code, once with HSE06 and twice with dielectric-dependent PBE0, 6 runs (107 atoms): 221 to 719 s each on 16 vCPUs (AMD EPYC, Intel Xeon).", "melt and quench of the insulator on the channel with PET-MAD, 10 runs (245 atoms): 529 to 1,305 s each on 16 vCPUs (AMD EPYC, Intel Xeon).", "r²SCAN relaxation of the stack in our DFT code, 10 runs (245 atoms): 223 to 1,096 s each on 16 vCPUs (AMD EPYC, Intel Xeon)."]}